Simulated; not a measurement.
{"formula": "CeB4O6(OH)2Cl", "space_group": "Cc", "property": "magnetic ground state among collinear orders", "method": {"name": "r²SCAN+U (U = 1 eV on Ce)", "program": "dft", "known_error": "On oxides and halides of Ce and uranium we have tested it on only two measured magnets, which are too few to give its error."}, "notes": ["The moments are spins alone, and a site's is that within a sphere whose radius is about 0.4 of its atom's shortest bond.", "This is the lowest state found from nine collinear starts.", "The electrons with a U may settle in several states, and this is the lowest that a search found in this cell. The moment on Ce is the spin alone, without the orbital moment, which opposes the spin and is usually larger.", "In our tests on UO₂, CeO₂ and CeF₃, the gap in r²SCAN+U was about 1 to 3 eV too narrow (against the measured gaps in Chen and Kaltsoyannis, J. Phys. Chem. C 126, 11426, 2022; Lukens et al., Chemical Science, 2023; and Itoh et al., Journal of Luminescence, 2009)."], "caution": "Some of these results are doubtful; see the notes after them.", "values": {"magnetic_order": "ferromagnetic", "kind_of_order_is_decided_in_this_method": false, "net_moment_μB_per_formula_unit": 1.0, "magnetisation_T": 0.068, "site_moments_μB": {"Ce": 0.96}}, "structure": {"cell": {"a": 6.514, "b": 11.227, "c": 9.753, "beta": 105.06}, "sites": [["Ce", "4a", 0, 0.2058, 0], ["H", "4a", 0.0647, -0.008, 0.1945], ["H", "4a", 0.198, 0.2072, 0.657], ["B", "4a", 0.1538, 0.0955, 0.3708], ["B", "4a", 0.3134, 0.4459, 0.9194], ["B", "4a", 0.3996, 0.2435, 0.8476], ["B", "4a", 0.4702, 0.0333, 0.9374], ["O", "4a", 0.0162, 0.0161, 0.4306], ["O", "4a", 0.1102, 0.0736, 0.2161], ["O", "4a", 0.1159, 0.2179, 0.3995], ["O", "4a", 0.1872, 0.4631, 0.4506], ["O", "4a", 0.2457, 0.3346, 0.8773], ["O", "4a", 0.3487, 0.2233, 0.6936], ["O", "4a", 0.3534, 0.1352, 0.9205], ["O", "4a", 0.3786, 0.0748, 0.442], ["Cl", "4a", 0.3639, 0.3243, 0.193]], "relaxed_in": "r²SCAN+U (U = 1 eV on Ce)", "starting_structure": "a measured one from the Crystallography Open Database"}, "ground_state": {"method": "r²SCAN+U", "program": "dft", "energy_above_hull_meV_per_atom": 0}, "notes_on_the_results": {"notes": ["The lowest orders that were compared lie within 1 meV per magnetic atom of each other, so in this method the crystal would order only below about 10 K, if at all, unless other pairs of spins couple more strongly.", "The magnetic order is undecided, since the lowest states are too close to rank with confidence. One of them has opposed spins and no net moment, and the values are for another."]}}